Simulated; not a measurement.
{"formula": "CoAm2(SO4)2(TeO3)2", "space_group": "P-1", "property": "effective masses", "method": {"name": "r²SCAN+U without spin–orbit coupling or phonons, as the bare bands' conductivity masses, averaged over each edge's carriers at 300 K", "program": "The DFT code and BoltzTraP2 26.3.1"}, "notes": ["A carrier's mass is the harmonic mean over directions.", "The distance to the next band is the least at one k-point, among the states within 0.1 eV of the edge.", "A density-of-states mass is that of one band with both spins which would hold as many carriers.", "The moments are held in their order, which a real crystal may have lost at 300 K. Another order, even of nearly the same energy, can halve or double a heavy mass.", "Values are capped at 50 mₑ. A heavier mass is only rough, and the interpolation's noise can make it far too light.", "These masses can depend strongly on the U, and with the same U two codes differed by a quarter in one of our tests. Real carriers in such a crystal may hop as small polarons, which are left out.", "In reality an actinide's 5f bands are much changed by spin–orbit coupling and by correlation, which are left out, so the figures for any edge that is made of them are only a rough guide.", "Coordinates of k are in the reciprocal axes of the conventional cell.", "The remaining notes are on the crystal's structure and ground state.", "Nearly all the compounds of Am from which the hull is built are copies of like elements' compounds, so a missing competing phase is likelier than usual.", "A partly filled 5f shell has several states in r²SCAN, and a calculation can end in one that is up to 0.1 eV per atom above the lowest, with another gap and another ranking of the magnetic orders. In our tests against measurement, r²SCAN bound trivalent americium too weakly, by about 0.8 eV for each Am atom, and tetravalent by 0.4. So it can make americium divalent where it really isn't.", "The ground state's moments on americium are the spins alone, without the orbital moments that spin–orbit coupling brings. In trivalent americium, the usual kind, the orbital moment cancels the spin, so americium may really have no moment.", "r²SCAN puts the filled 5f levels of americium too high and the empty ones too low, so the real gap may be much wider than r²SCAN's, as it was by 1.5 to 2 eV in our tests of three dioxides.", "The ground state's two gaps alone don't show whether spin–orbit coupling has inverted the bands.", "With spin–orbit coupling a gap in r²SCAN+U is usually too narrow, unless the bands are inverted, so it needn't be nearer the real one than the gap without.", "r²SCAN+U can choose the wrong magnetic order, or give one to a crystal that really has none."], "caution": "Some of these results are doubtful; see the notes after them.", "values": {"electron_mass_mₑ": 32, "electron_masses_by_direction_mₑ": {"at 26° from [11−1]": 20, "at 19° from [011]": 28, "at 14° from [1−11]": "over 50"}, "electron_density_of_states_mass_mₑ": 11, "effective_density_of_conduction_states_at_300_K_per_cm3": 8.6e+20, "conduction_bottom_at": "zone-boundary point k = (0.5, 0, 0)", "distance_to_the_next_conduction_band_of_its_spin_eV": 0.0, "distance_to_the_conduction_bottom_of_the_other_spin_eV": 2.38, "hole_mass_mₑ": "over 50", "hole_masses_by_direction_mₑ": {"at 2° from a": 43, "at 9° from the normal to the ac plane": "over 50", "at 18° from c": "over 50"}, "hole_density_of_states_mass_mₑ": 15, "effective_density_of_valence_states_at_300_K_per_cm3": 1.5e+21, "valence_top_at": "Γ", "distance_to_the_next_valence_band_of_its_spin_eV": 0.02, "distance_to_the_valence_top_of_the_other_spin_eV": 1.04}, "structure": {"cell": {"a": 5.361, "b": 8.034, "c": 8.209, "alpha": 63.97, "beta": 72.89, "gamma": 86.17}, "sites": [["Co", "1a", 0, 0, 0], ["Am", "2i", 0.0868, 0.2523, 0.5152], ["Te", "2i", 0.4824, 0.733, 0.1574], ["S", "2i", 0.2259, 0.7549, 0.7543], ["O", "2i", 0.0791, 0.6009, 0.7616], ["O", "2i", 0.1191, 0.7794, 0.9286], ["O", "2i", 0.1925, 0.9236, 0.5857], ["O", "2i", 0.2536, 0.922, 0.1636], ["O", "2i", 0.2597, 0.5654, 0.3934], ["O", "2i", 0.278, 0.1894, 0.7576], ["O", "2i", 0.5041, 0.7188, 0.7296]], "relaxed_in": "r²SCAN+U (U = 2.3 eV on Co)", "starting_structure": "a guess, made by putting other elements into another crystal's structure, with its cell estimated from like compounds, by learned potentials and a fit to DFT's volumes"}, "ground_state": {"method": "r²SCAN+U", "program": "dft", "energy_above_hull_meV_per_atom": 0, "magnetic_order": "ferrimagnetic", "kind_of_order_is_decided_in_this_method": false}, "notes_on_the_results": {"notes": ["Electrons, whose edge lies at the zone-boundary point k = (0.5, 0, 0): 20.3 mₑ at 26° from [11−1], 27.5 at 19° from [011] and 110 at 14° from [1−11], with a harmonic mean of 31.6. Their density-of-states mass, that of one band with both spins which would hold as many carriers as all their valleys do, is 10.6 mₑ. At the edge's own wavevector, the next band of its spin lies 0.13 eV higher. Among the states within 0.1 eV of the edge, that vertical distance falls to zero. The other spin's edge lies about 2.38 eV higher.", "Holes, whose edge lies at Γ: 43.4 mₑ at 2° from a, 270 at 9° from the normal to the ac plane and 650 at 18° from c, with a harmonic mean of 110. Their density-of-states mass, that of one band with both spins which would hold as many carriers as all their valleys do, is 15.4 mₑ. At the edge's own wavevector, the next band of its spin lies 0.10 eV lower. Among the states within 0.1 eV of the edge, that vertical distance falls to about 0.02 eV. The other spin's edge lies about 1.04 eV lower.", "HSE06 puts the valence top at zone-boundary point k = (0.5, 0, 0), so the holes' masses may differ from these.", "The gap of these bands, 0.65 eV, is well under HSE06's, 3.20, so their edges may be other states than the real ones, or have other shapes.", "The remaining notes are on the crystal's structure and ground state.", "The magnetic order is undecided, since the lowest states are too close to rank with confidence.", "The gap depends on the order: in r²SCAN+U and on the same k-points, another state, with opposed spins and no net moment, has a gap that is 0.09 eV wider."], "on_the_method": {"known_error": "We have no test on magnets or on bands as narrow as its electrons' and holes', whose masses depend strongly on the functional and the U, and whose real carriers often hop as small polarons."}}, "run_times": {"this_property": ["r²SCAN+U single point with band energies, 4 runs (21 atoms, 144 k-points, spin-polarised): from 85 s (bands at 101 k-points) to 4.1 min (bands at 320 k-points) on 16 vCPUs, summing to 11 min.", "BoltzTraP2, band interpolation and Boltzmann transport (21 atoms, 9 bands, 101 irreducible k-points): 5 s on 4 vCPUs (Intel Xeon).", "Together these used 2.9 vCPU-hours."]}}